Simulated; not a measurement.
{"formula": "Sc3CoPd2", "space_group": "P4/mmm", "property": "relaxed structure and formation energy", "method": {"name": "r²SCAN", "program": "dft", "known_error": "On magnetic metals in our tests, it missed measured formation enthalpies by 0.08 eV per atom and volumes by 2% on average. Its competing phases and elements may have used one too. Put on one zero, their energies agreed within 0.13 meV per atom in nine of ten, but about one magnetic run in fifty ended in another state."}, "notes": ["A learned potential took the relaxation's first steps, and DFT finished it. No distortion of lower symmetry was looked for, except any that an order of spins or orbitals brings, so the crystal may be unstable against one.", "The hull is built from a list of measured and predicted phases of these elements, in the same method. Most of those were relaxed by a learned potential and then loosely by DFT, which in a few left the potential's cell as it was.", "In our tests the cohesive energies of 22 transition metals missed by 0.4 eV per atom on average, and a compound carries its elements' errors in proportion.", "The states at the Fermi level are averaged over about 0.1 eV.", "A label such as Sc1 counts that element's sites, in the structure's order.", "The formation energy is relative to hcp Sc (ferromagnetic in r²SCAN, unlike the real metal; the moments lower that metal by about 40 meV per Sc atom), ferromagnetic fcc Co (lower in r²SCAN than its usual form) and fcc Pd (ferromagnetic in r²SCAN, unlike the real metal; the moments lower that metal by about 10 meV per Pd atom).", "Our list of phases has no other structure of this formula, so none was compared.", "r²SCAN puts the magnetic metals Cr, Fe and Co too low in energy beside many of their compounds, so one that has been made can seem unstable, most of all where that element is among its competing phases. In our tests, the formation energies of CoSb, Co₂P, Zr₂Co, HfCo₂, FeGe, FeSi and Cr₃Si lay about 0.1 to 0.2 eV per atom above measured ones, but those of Pt's alloys with Cr or Fe (CrPt₃, FePt, FePt₃ and Fe₃Pt) lay about as far below.", "r²SCAN can give a metal moments that are too large, or that the real one lacks, and can choose the wrong order."], "caution": "Some of these results are doubtful; see the notes after them.", "values": {"formation_energy_eV_per_atom": -0.721, "energy_above_hull_meV_per_atom": 6, "cohesive_energy_eV_per_atom": 4.89, "band_gap_eV": 0.0, "states_at_fermi_level_per_eV_per_atom": 0.43, "unenhanced_sommerfeld_coefficient_mJ_per_K2_per_mol_of_atoms": 1.02, "density_g_per_cm3": 6.57, "volume_Å3_per_atom": 17.13, "magnetic_order": "antiferromagnetic", "kind_of_order_is_decided_in_this_method": true, "net_moment_μB_per_formula_unit": 0.0, "dimensions_of_bonding": 3, "is_polar": false, "nearest_neighbours_Å": {"Sc–Co": 2.75, "Sc–Pd": 2.82}, "neighbours": {"Sc1": "8 Pd at 2.82 Å and 6 Sc (4 at 3.23 and 2 at 3.39 Å)", "Sc2": "4 Co at 2.75 Å, 4 Pd at 2.87 Å and 6 Sc (1 at 3.06, 4 at 3.23 and 1 at 3.39 Å)", "Co": "8 Sc at 2.75 Å, 4 Co at 3.23 Å and 2 Pd at 3.27 Å", "Pd": "8 Sc (4 at 2.82 and 4 at 2.87 Å), 5 Pd (4 at 3.23 and 1 at 3.29 Å) and 1 Co at 3.27 Å"}, "lowest_mixture_of_other_formulas": [{"formula": "Sc2CoPd", "space_group": "P4/mmm", "share_of_atoms": 0.667, "formation_energy_eV_per_atom": -0.637, "structure_is_from": "Alexandria"}, {"formula": "ScPd", "space_group": "Pm-3m", "share_of_atoms": 0.333, "formation_energy_eV_per_atom": -0.908, "structure_is_from": "the Materials Project"}], "energy_above_that_mixture_meV_per_atom": 6}, "structure": {"cell": {"a": 3.233, "c": 9.834}, "sites": [["Sc", "1a", 0, 0, 0], ["Sc", "2g", 0, 0, 0.3446], ["Co", "1d", 0.5, 0.5, 0.5], ["Pd", "2h", 0.5, 0.5, 0.1675]], "relaxed_in": "r²SCAN", "before_relaxation": {"source": "a calculated one from the Alexandria database", "space_group": "P4/mmm", "cell": {"a": 3.207, "c": 10.002}, "sites": [["Sc", "1a", 0, 0, 0], ["Sc", "2g", 0, 0, 0.3466], ["Co", "1d", 0.5, 0.5, 0.5], ["Pd", "2h", 0.5, 0.5, 0.1708]]}}, "notes_on_the_results": {"notes": ["The relaxed crystal is itself among the listed phases, one from Alexandria.", "Against the structure on which the magnetic orders were first compared, the lowest one's relaxation strains the crystal by up to 2.3%."]}, "run_times": {"relaxation_and_ground_state": ["The learned potential PET-OMat, first guess at the structure, which DFT may not use (6 atoms): 10 s on 4 vCPUs (AMD EPYC).", "r²SCAN single point, 12 runs: from 8 s (6 atoms, 432 k-points, light settings) to 28 s (12 atoms, 242 k-points, spin-polarised, light settings) on 4 vCPUs (AMD EPYC), summing to 3.6 min.", "r²SCAN single point, 5 runs (spin-polarised): from 14 s (12 atoms, 256 k-points, light settings) to 23 s (12 atoms, 484 k-points) on 16 vCPUs (AMD EPYC), summing to 97 s.", "r²SCAN relaxation, 6 runs (spin-polarised): from 14 s (6 atoms, 384 k-points, 8 steps) to 40 s (12 atoms, 192 k-points, 8 steps) on 16 vCPUs (AMD EPYC), summing to 2.2 min.", "r²SCAN single point with band energies (12 atoms, 484 k-points, bands at 126 k-points, spin-polarised): 42 s on 16 vCPUs (AMD EPYC).", "Together these used 87 vCPU-minutes."]}}